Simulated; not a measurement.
{"formula": "RbGe2Cl5", "space_group": "Cmcm", "property": "refractive index and optical absorption", "method": {"name": "r²SCAN+rVV10 by independent particles, moved to HSE06's gap, without excitons, local fields, phonons or spin–orbit coupling", "program": "dft", "known_error": "In our tests on 54 crystals with direct gaps over 1.2 eV, it missed the refractive index measured below the gap by 3% on average, while Abbe numbers were about a quarter too high, and absorption near the edge was often only half the measured."}, "notes": ["Local fields would lower the index and the absorption most for light polarised perpendicular to its layers. In our tests on four layered semiconductors, that index less the one within the layers was 0.2 to 0.6 too high, so a large birefringence may be half the real one, and a small one many times too small or of the wrong sign.", "The onsets share the error of HSE06's gap. In our tests on 31 oxides and halides of Zn, Cd, Ga, In, Ge, Sn or Sb, HSE06's gap was nearly always narrower than the measured one, by 0.55 eV on average.", "Coordinates of k are in the reciprocal axes of the conventional cell.", "The remaining notes are on the crystal's structure and ground state.", "The gap of a halide in r²SCAN+rVV10 is typically 25 to 35% too narrow, by our tests."], "values": {"refractive_index_at_long_wavelengths": 2.16, "electronic_permittivity": 4.65, "refractive_index_at_589_nm": 2.34, "refractive_index_at_589_nm_by_polarisation": {"along a": 2.71, "along b": 2.0, "along c": 2.26}, "birefringence_at_long_wavelengths": 0.45, "birefringence_at_589_nm": 0.717, "abbe_number": 6.0, "onset_of_direct_absorption_at_1_per_μm_eV": 2.88, "onset_above_band_gap_eV": 0.03, "onset_of_direct_absorption_at_10_per_μm_eV": 2.93, "direct_absorption_at_589_nm_per_μm": 0, "efficiency_of_an_ideal_solar_cell_0.5_μm_thick_by_direct_absorption_percent": 6.0}, "structure": {"cell": {"a": 5.257, "b": 11.704, "c": 14.262}, "sites": [["Rb", "4c", 0, 0.0241, 0.25], ["Ge", "8f", 0, 0.3593, 0.0709], ["Cl", "4c", 0, 0.3116, 0.25], ["Cl", "8f", 0, 0.1414, 0.5637], ["Cl", "8f", 0, 0.4427, 0.6111]], "relaxed_in": "r²SCAN+rVV10", "starting_structure": "a calculated one from the Alexandria database"}, "ground_state": {"method": "r²SCAN+rVV10", "program": "dft", "energy_above_hull_meV_per_atom": 53, "magnetic_order": "none"}, "notes_on_the_results": {"notes": ["Every transition is moved up by 0.52 eV, which makes the least direct gap 2.87 eV, as in HSE06. That is also its band gap, to within 0.02 eV.", "The transition across r²SCAN+rVV10's least direct gap, at a point near k = (0.5, 0, 0), is weak: its Kane energy 2|p|²/m is 0.01 eV, as a mean over polarisations (0.00 along a, 0.03 along b and 0.00 along c). The first transition at that point whose mean Kane energy is 1 eV or more lies 0.04 eV higher. But absorption is strong just above that gap, so the transition across the least direct gap doesn't describe the edge.", "Some polarisation reaches 1 per μm at 2.87 eV, and at 3.89 eV all of them do, a spread of 1.02 eV. By axis, it is first reached at 2.87 eV along a, 3.89 eV along b and 3.08 eV along c.", "Up to 10 eV, the mean ε₂, smoothed by 0.1 eV, has peaks of 4.5 at 3.1 eV, 4.4 at 4.1 eV and 4.9 at 6.3 eV.", "Sunlight (AM1.5G) offers 2.7 mA/cm² above the band gap of 2.85 eV, of which a film 500 nm thick on a mirror, with no reflection at its front, absorbs 2.6. With only the radiative loss of a perfect absorber with that gap, a film's efficiency would be 6.0%."]}, "run_times": {"this_property": ["HSE06 single point with band energies (16 atoms, 24 k-points, bands at 3 k-points): 54 s on 16 vCPUs (Intel Xeon).", "r²SCAN+rVV10 single point with independent-particle optics (16 atoms, 40 k-points, 20-point k-mesh for the optics, 151 bands, k·p interpolation between the k-points): 2.8 min on 4 vCPUs (Intel Xeon).", "r²SCAN+rVV10 single point with independent-particle optics (16 atoms, 40 k-points, 1 k-point for the optics, 30 empty bands): 80 s on 4 vCPUs (Intel Xeon).", "Together these used 31 vCPU-minutes."]}}